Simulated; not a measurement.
{"formula": "SrSn3", "space_group": "R-3m", "property": "dilute substitutional solute", "of": {"solute": "Co"}, "method": {"name": "r²SCAN supercell, relaxed in a fixed cell and corrected for its strain", "program": "dft", "known_error": "In pure non-magnetic metals, plain r²SCAN missed 22 measured heats of solution by 0.13 eV on average and up to 0.5, 32 changes of volume by 0.6 Å³ and up to 3.8, with transition metals' the worst, and 18 bindings with a vacancy by 0.07 eV and up to 0.2, and all three heats at saturation were 0.3 to 0.7 eV too high; no compound was checked."}, "notes": ["One atom of Co took the place of one of Sn or Sr in a supercell of 48 atoms that repeats every 12.0 Å, and the atoms were relaxed in the fixed cell. Each of four unlike sites was calculated.", "An element's sites are numbered in the order in which the structure lists them.", "The values leave out spin–orbit coupling.", "The remaining notes are on the crystal's structure and ground state.", "r²SCAN puts grey tin, the reference for Sn, about 0.1 eV per atom too far below white tin, the metal (against the real difference in Mehl et al., arXiv:2010.07168). So a metal's formation energy can be about 0.1 eV too high for each Sn atom, as our fit to measured intermetallics also finds, with a wide scatter. That changes its energy above the hull only where elemental Sn is a competing phase."], "values": {"replaces": "Sn", "site": ["Sn", "18h", 0.1556, 0.8444, 0.0464], "heat_of_solution_from_its_element_eV": 1.34, "chemical_potential_of_the_replaced_atom_for_that_heat_from_its_element_eV": 0.0, "heat_of_solution_at_saturation_eV": 1.34, "change_of_volume_Å3_per_solute_atom": -2.9, "solute_moment_μB": 1.9}, "structure": {"cell": {"a": 6.918, "c": 34.377}, "sites": [["Sr", "6c", 0, 0, 0.138], ["Sr", "6c", 0, 0, 0.2969], ["Sn", "18h", 0.1451, 0.8549, 0.4519], ["Sn", "18h", 0.1556, 0.8444, 0.0464]], "relaxed_in": "r²SCAN", "starting_structure": "a calculated one from the Materials Project"}, "ground_state": {"method": "r²SCAN", "program": "dft", "energy_above_hull_meV_per_atom": 63, "magnetic_order": "none"}, "notes_on_the_results": {"notes": ["Its heat of solution on Sn2 is 1.34 eV, counted from ferromagnetic fcc Co (space group Fm-3m, lower in r²SCAN than its usual form). By these energies the host lies above a mixture of other phases, and so can't grow in equilibrium. The conditions that those would set stand in for its growth, with a chemical potential, counted from the element at 0 K, of 0.00 eV for Sn. The heat would be 1.57 eV on Sn1, 1.79 eV on Sr2 and 2.00 eV on Sr1. None of the compounds of Co that were calculated would form first in that growth, so the heat at saturation is the same. The higher the heat at saturation, the less dissolves. The host lies 63 meV per atom above its competing phases of other formulas, and is taken as level with them for the chemical potentials, which is a convention: setting them by the host and some of those phases could move a heat by many times that much. r²SCAN puts the magnetic metal Co too low in energy beside many of its compounds, so a heat that is counted from it may be some tenths of an eV too high, above all where the solute loses its moment.", "With the Co on Sn2, relaxing moves the nearest atoms: 8 Sn by 0.05 to 0.22 Å inwards; 4 Sr by 0.03 to 0.13 Å outwards. The Co ends 0.68 Å off the site, and as nearest neighbours has 4 Sn at 2.74 Å and 1 Sr at 3.11 Å. By the cell's stress and the host's bulk modulus, each atom of Co would shrink the crystal by 2.9 Å³, or 10% of a mean atom's volume. The Co has a moment of 1.93 μB. A real solute's may fluctuate or be screened, which this calculation can't show, and its size and heat depend on it. The cell has a net moment of 1.91 μB, along the solute's.", "On Sn1 the Co would change the volume by −10.6 Å³, ends 0.62 Å off the site, has a moment of 1.78 μB, and has 6 Sn at 2.63 to 3.09 Å. On Sr2 it would change the volume by −20.3 Å³, ends 1.60 Å off the site, has a moment of 1.56 μB, and has 5 Sn at 2.58 to 2.76 Å. On Sr1 it would change the volume by −14.0 Å³, ends 1.37 Å off the site, has a moment of 1.71 μB, and has 5 Sn at 2.55 to 2.86 Å.", "No site between the atoms was calculated. Each cell was relaxed again after the Co had been pushed 0.3 Å off its place, so that no symmetry could hold it. That gained no more than 0.02 eV. A lower form may still have been missed. Zero-point motion and the entropy of vibrations are left out."]}, "run_times": {"this_property": ["Choice of a supercell: 3 s on 16 vCPUs (AMD EPYC).", "r²SCAN single point (16 atoms, 324 k-points): 1.9 min on 4 vCPUs (Intel Xeon 6975P-C).", "r²SCAN single point, 14 runs: from 20 s (16 atoms, 324 k-points) to 30 min (48 atoms, 108 k-points, spin-polarised) on 16 vCPUs, summing to 89 min.", "r²SCAN relaxation in a fixed cell, 16 runs (48 atoms, 18 k-points): from 46 s (5 steps) to 9.2 min (spin-polarised, 6 steps) on 16 vCPUs, summing to 57 min.", "Together these used 39 vCPU-hours.", "Its runs, timed or not, include those on the perfect crystal, but not any shared ones behind its elements' energies and its competing phases."]}}